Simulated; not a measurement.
{"formula": "Cs2Hg3I8", "space_group": "Cm", "property": "relaxed structure and ground state", "method": {"name": "r²SCAN-L", "program": "VASP 6.6.1", "in_general": "The crystal is relaxed with density functional theory in VASP, a plane-wave PAW code, using r²SCAN-L, a meta-GGA functional that takes the density's Laplacian in place of the orbitals' kinetic energy, with spin. DFT starts from a learned potential's guess (PET-MAD or PET-OMat) where that lies near the starting structure, and from the starting structure too where the guess goes far. A few collinear magnetic orders are tried wherever a moment survives, and the relaxation keeps the starting symmetry unless such an order lowers it. All this is at 0 K, for perfectly ordered crystals, without zero-point energy, spin–orbit coupling, a Hubbard U or long-range dispersion forces. VASP gives the energies, forces and stresses, and our own optimiser moves the atoms and the cell, with the stress corrected for the finite cutoff. With moments it converges badly in VASP at these settings. In our tests on 16 small magnets a tenth of its runs failed, and only four crystals had a result after four or more hours on 16 CPUs. Four elements that it doesn't take here converged in it to energies that seem too low by over 0.1 eV per atom, and a compound could do the same.", "caveats": ["Spin–orbit coupling, which is left out, may narrow this gap. In our tests on 207 iodides, pooled over methods from PBE and r²SCAN to hybrids and G₀W₀, it took 0.2 eV off the gap in the median, and up to 0.5.", "In our tests this functional took one or more elements, which it isn't run on, to energies that seem too low by over 0.1 eV per atom. A compound could do the same."]}, "values": {"volume_Å3_per_atom": 47.85, "density_g_per_cm3": 5.03, "formation_energy_eV_per_atom": -0.775, "band_gap_eV": 1.9, "least_direct_gap_eV": 1.9, "magnetic_order": "none"}, "structure": {"cell": {"a": 7.478, "b": 22.326, "c": 7.888, "beta": 109.17}, "sites": [["Cs", "4b", 0, 0.135, 0], ["Hg", "2a", 0.1774, 0, 0.5217], ["Hg", "4b", 0.3599, 0.1918, 0.6237], ["I", "2a", 0.2787, 0, 0.8867], ["I", "2a", 0.8502, 0, 0.237], ["I", "4b", 0.0012, 0.3091, 0.9946], ["I", "4b", 0.4421, 0.3077, 0.4926], ["I", "4b", 0.4388, 0.0938, 0.4363]], "relaxed_in": "r²SCAN-L", "starting_structure": "a calculated one from the Materials Project", "before_relaxation": {"space_group": "Cm", "cell": {"a": 7.494, "b": 22.362, "c": 7.89, "beta": 109.2}, "sites": [["Cs", "4b", 0, 0.1328, 0], ["Hg", "2a", 0.2146, 0, 0.5385], ["Hg", "4b", 0.3611, 0.1924, 0.6295], ["I", "2a", 0.3013, 0, 0.9017], ["I", "2a", 0.8767, 0, 0.2675], ["I", "4b", 0.0023, 0.3075, 0.9974], ["I", "4b", 0.451, 0.306, 0.4931], ["I", "4b", 0.4538, 0.0957, 0.4472]]}}, "notes_on_the_results": {"notes": ["Relaxed Cs₂Hg₃I₈: space group Cm, 13 atoms in the primitive cell, 47.85 Å³ per atom, 5.03 g/cm³", "Neighbours: Cs has 8 I at 3.89 to 4.25 Å. Hg1 has 4 I (1 at 2.72, 1 at 2.73 and 2 at 3.09 Å, the nearest two 137° apart) [HgI₄, with angles of 85, 105, 106 and 137°]. Hg2 has 4 I at 2.76 to 2.95 Å [HgI₄ tetrahedron, angles 101 to 119°]. I1 and I2 have 1 Hg at 2.72 to 2.73 Å and 2 Cs at 3.90 to 3.93 Å. I3 has 1 Hg at 2.76 Å and 3 Cs (1 at 3.89, 1 at 3.92 and 1 at 3.96 Å). I4 has 2 Hg at 2.92 and 2.95 Å (102° apart) and 2 Cs at 4.09 and 4.25 Å. I5 has 2 Hg at 2.81 and 3.09 Å (99° apart) and 1 Cs at 4.01 Å.", "Formation energy: −0.775 eV per atom, from bcc Cs (space group Im-3m), fcc Hg (space group Fm-3m, not its usual form) and solid I₂ (space group Cmce).", "Magnetism: no moments survive from a start with parallel spins.", "Band gap (r²SCAN-L): 1.90 eV, direct, at Γ. Spin–orbit coupling, which is left out, may narrow this gap. In our tests on 207 iodides, pooled over methods from PBE and r²SCAN to hybrids and G₀W₀, it took 0.2 eV off the gap in the median, and up to 0.5."]}, "run_times": {"this_calculation": ["VASP, r²SCAN-L single point (13 atoms, 12 k-points, spin-polarised, light settings): 6.5 min on 16 vCPUs (AMD EPYC).", "The learned potential PET-OMat, finite-difference Hessian to precondition DFT's relaxation, 2 runs (13 atoms): 10 s each on 4 vCPUs (Intel Xeon).", "VASP, r²SCAN-L relaxation, 2 runs (13 atoms): 19 min (12 k-points, 6 steps) and 26 min (40 k-points, 5 steps) on 16 vCPUs.", "VASP, r²SCAN-L single point with band energies (13 atoms, 15 k-points, bands at 69 k-points): 9.7 min on 16 vCPUs (AMD EPYC).", "Together these used 16 vCPU-hours."]}}